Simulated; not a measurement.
{"formula": "ScMgPt6", "space_group": "P4/mmm", "property": "electric field gradients and quadrupole couplings", "method": {"name": "r²SCAN", "program": "dft", "known_error": "These runs use's own PAW data, which differ from the ground state's."}, "notes": ["The gradients are for atoms at rest. Vzz is the tensor's principal value of largest size. A coupling is the size of eQVzz/h, for the isotope's tabulated quadrupole moment Q (Stone, IAEA, INDC(NDS)-0833, 2021). A site's number counts its element's sites in the structure's order.", "Spin–orbit coupling is left out, which can move the gradients at and beside Pt. In our tests it moved some heavy elements' by next to nothing, and Bi's in Bi₂Se₃ by over half."], "caution": "Some of these results are doubtful; see the notes after them.", "values": {"sites": {"Sc": {"Vzz_1e21_V_per_m2": -0.16, "asymmetry": 0.0, "isotope": "45Sc", "quadrupole_coupling_size_MHz": 0.836, "highest_NQR_line_MHz": 0.179}, "Mg": {"Vzz_1e21_V_per_m2": 0.06, "asymmetry": 0.0, "isotope": "25Mg", "quadrupole_coupling_size_MHz": 0.304, "highest_NQR_line_MHz": 0.091}, "Pt1": {"Vzz_1e21_V_per_m2": -11.7, "asymmetry": 0.0, "Vzz_axis": "along c"}, "Pt2": {"Vzz_1e21_V_per_m2": -1.39, "asymmetry": 0.0, "Vzz_axis": "along c"}, "Pt3": {"Vzz_1e21_V_per_m2": -6.14, "asymmetry": 0.24, "Vzz_axis": "at right angles to c"}}}, "structure": {"cell": {"a": 3.958, "c": 7.884}, "sites": [["Sc", "1a", 0, 0, 0], ["Mg", "1b", 0, 0, 0.5], ["Pt", "1c", 0.5, 0.5, 0], ["Pt", "1d", 0.5, 0.5, 0.5], ["Pt", "4i", 0, 0.5, 0.2526]], "relaxed_in": "r²SCAN", "starting_structure": "a calculated one from the Alexandria database"}, "ground_state": {"method": "r²SCAN", "program": "dft", "energy_above_hull_meV_per_atom": 0, "magnetic_order": "none"}, "notes_on_the_results": {"notes": ["At Pt2, a coarser mesh of k-points changes the gradient by 9%.", "By Löwdin's projections in the DFT code, Pt1's d orbitals hold 8.98 electrons, and dxy + dx²−y² − (dxz + dyz)/2 − dz² is +0.07, with z along the axis of Vzz; Pt2's d orbitals hold 9.07 electrons, and dxy + dx²−y² − (dxz + dyz)/2 − dz² is +0.15, with z along the axis of Vzz; Pt3's d orbitals hold 9.03 electrons, and dxy + dx²−y² − (dxz + dyz)/2 − dz² is +0.11, with z along the axis of Vzz. These counts move charge from anions to cations, so they compare only between sites with like neighbours, and to about 0.03 electron. A positive imbalance makes Vzz more positive, but uneven p orbitals, which aren't counted, often outweigh it.", "The gradient at Pt1, Pt2 and Pt3 is what is left of large parts that cancel.", "At Sc and Mg, a coarser mesh of k-points may change the gradient by up to a quarter, or by 0.04 × 10²¹ V/m² where it is small.", "We haven't compared a gradient at Pt1, Pt2 and Pt3 with measurement, so the known error doesn't cover it."]}, "run_times": {"this_property": ["r²SCAN single point with electric field gradients (8 atoms, 3,150 k-points): 78 s on 4 vCPUs (Intel Xeon).", "r²SCAN single point with electric field gradients on a coarser k-mesh as a check (8 atoms, 1,536 k-points): 28 s on 4 vCPUs (Intel Xeon).", "r²SCAN single point (8 atoms, 810 k-points): 26 s on 4 vCPUs (AMD EPYC).", "Together these used 8.8 vCPU-minutes."]}}